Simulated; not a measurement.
{"formula": "PtInF6", "space_group": "P-1", "property": "orbital make-up of the electronic states", "method": {"name": "r²SCAN, with Löwdin's projections of the states", "program": "our DFT code", "known_error": "In our tests on 61 crystals, our DFT code and VASP agreed within 0.05 eV on a centre and 1 point on a share nine times in ten, but another choice of orbitals often changes a share by 10 to 60% of itself, and typically moves a centre by 0.1 eV, or by 0.3 for an early metal's d and 0.7 for a metal's p."}, "notes": ["Our DFT code projects the states on free atoms' orbitals, made orthogonal by Löwdin's method, and our own script averages over energy, so counts and shares are approximate.", "A shell's centre is the mean energy of the middle 80% of its filled states, over all its element's atoms, and its marks are the means around their 10% and 90% points. Its count includes its share of the bonds, so a formally empty shell has one too.", "What a shell has below the lowest energy that is counted, as in the 2s bands of N, O and F, is left out, so its count can be short.", "Energies are from the valence-band top, and states are counted down to −12 eV, or −17 for In 5s. A shell may have gaps between its marks, so its centre is a mean and needn't be a level. Weight in a distant band can pull a mark far out, and the centre too.", "The shares of the highest filled and the lowest empty state are means over any states that are degenerate with them. Those within 0.3 eV can differ, since a flatter band nearby can outweigh that state.", "The rest of the states lies in shells that aren't named, such as most elements' outer s, or in no orbital, as between the atoms. Most metals' empty p shells aren't projected on, so their neighbours' counts and shares take in part of that weight.", "These states are calculated without spin–orbit coupling, which would split In 5p and Pt 5d.", "The remaining notes are on the crystal's structure and ground state.", "With spin–orbit coupling a gap in r²SCAN is usually too narrow, so it needn't be nearer the real one than the gap without.", "The magnetic orders were compared without spin–orbit coupling, which is strong on Pt, and can change which is lowest.", "r²SCAN can choose the wrong magnetic order, or give one to a crystal that really has none."], "caution": "The crystal's structure or ground state is in some doubt; see the notes after the results.", "values": {"filled_shells": {"Pt 5d": {"electrons_per_atom": 7.8, "centre_eV": -2.71, "lower_mark_eV": -6.7, "upper_mark_eV": -0.7}, "In 5s": {"electrons_per_atom": 0.4, "centre_eV": -6.85, "lower_mark_eV": -8.0, "upper_mark_eV": -2.8}, "In 5p": {"electrons_per_atom": 0.5, "centre_eV": -5.37, "lower_mark_eV": -7.3, "upper_mark_eV": -2.6}, "F 2p": {"electrons_per_atom": 5.5, "centre_eV": -4.43, "lower_mark_eV": -6.7, "upper_mark_eV": -2.5}}, "shares_within_0.3_eV_of_the_valence_band_top_percent": {"Pt 5d": 56, "F 2p": 36, "In 5s": 1, "In 5p": 1, "the rest": 6}, "shares_within_0.3_eV_of_the_conduction_band_bottom_percent": {"Pt 5d": 60, "F 2p": 25, "In 5s": 6, "In 5p": 1, "the rest": 8}, "shares_of_the_highest_filled_state_percent": {"Pt 5d": 54, "F 2p": 38, "In 5s": 2, "the rest": 6}, "shares_of_the_lowest_empty_state_percent": {"Pt 5d": 58, "F 2p": 25, "In 5s": 9, "the rest": 8}}, "structure": {"cell": {"a": 5.022, "b": 5.111, "c": 5.601, "alpha": 89.51, "beta": 64.25, "gamma": 62.04}, "sites": [["Pt", "1a", 0, 0, 0], ["In", "1g", 0, 0.5, 0.5], ["F", "2i", 0.1462, 0.0969, 0.2463], ["F", "2i", 0.1668, 0.2333, 0.7544], ["F", "2i", 0.4807, 0.4216, 0.2618]], "relaxed_in": "r²SCAN", "starting_structure": "a calculated one from the Alexandria database"}, "ground_state": {"method": "r²SCAN", "program": "our DFT code", "energy_above_hull_meV_per_atom": 71, "magnetic_order": "antiferromagnetic"}, "notes_on_the_results": {"notes": ["The remaining notes are on the crystal's structure and ground state.", "Without a U, the gap in r²SCAN of a compound with moments on an open d shell can be several times too narrow."]}, "run_times": {"this_property": ["Our DFT code, r²SCAN single point with density of states (16 atoms, 100 k-points, 770-point k-mesh for the density of states, spin-polarised): 84 s on 16 vCPUs (AMD EPYC)."]}}